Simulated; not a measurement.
{"formula": "Cs2Te2O5", "space_group": "Pbca", "property": "refractive index and optical absorption", "method": {"name": "r²SCAN by independent particles, moved to HSE06's gap, without excitons, local fields, phonons or spin–orbit coupling", "program": "dft", "known_error": "In our tests on 54 crystals with direct gaps over 1.2 eV, it missed the refractive index measured below the gap by 3% on average, while Abbe numbers were about a quarter too high, and absorption near the edge was often only half the measured."}, "notes": ["Local fields, which are strong in a molecule or a molecular ion, would lower the index most along its bonds, and can halve the birefringence.", "The onsets share the error of HSE06's gap. In our tests on 150 semiconductors to which it gave 1 to 4 eV, HSE06 missed the measured gap by 0.3 eV on average, and was up to about 1 eV too narrow in ionic ones.", "The remaining notes are on the crystal's structure and ground state.", "The gap in r²SCAN is typically 20 to 30% too narrow, by our tests.", "With spin–orbit coupling a gap in r²SCAN is usually too narrow, so it needn't be nearer the real one than the gap without."], "caution": "Some of these results are doubtful; see the notes after them.", "structure": {"cell": {"a": 10.828, "b": 12.108, "c": 12.102}, "sites": [["Cs", "8c", 0.2153, 0.0044, 0.0047], ["Cs", "8c", 0.2485, 0.2473, 0.7528], ["Te", "8c", 0.0003, 0.2386, 0.4904], ["Te", "8c", 0.0041, 0.012, 0.2614], ["O", "8c", 0.0122, 0.6499, 0.6133], ["O", "8c", 0.0138, 0.6153, 0.3501], ["O", "8c", 0.0292, 0.611, 0.1109], ["O", "8c", 0.1685, 0.2289, 0.5063], ["O", "8c", 0.1727, 0.0016, 0.2713]], "relaxed_in": "r²SCAN", "starting_structure": "a calculated one from the Materials Project"}, "values": {"refractive_index_at_long_wavelengths": 1.89, "electronic_permittivity": 3.58, "refractive_index_at_589_nm": 1.95, "refractive_index_at_589_nm_by_polarisation": {"along a": 1.88, "along b": 1.98, "along c": 1.99}, "birefringence_at_long_wavelengths": 0.082, "birefringence_at_589_nm": 0.108, "abbe_number": 20, "onset_of_direct_absorption_at_1_per_μm_eV": 3.83, "onset_above_band_gap_eV": 0.0, "onset_of_direct_absorption_at_10_per_μm_eV": 4.03, "direct_absorption_at_589_nm_per_μm": 0, "efficiency_of_an_ideal_solar_cell_0.5_μm_thick_by_direct_absorption_percent": 0.2}, "ground_state": {"method": "r²SCAN", "program": "dft", "energy_above_hull_meV_per_atom": 0, "magnetic_order": "none"}, "notes_on_the_results": {"notes": ["Every transition is moved up by 0.69 eV, which makes the least direct gap 3.83 eV, as in HSE06. That is also its band gap.", "The transition across r²SCAN's least direct gap, at Γ, is allowed: its Kane energy 2|p|²/m is 4.30 eV, as a mean over polarisations (1.4 along a, 5.6 along b and 5.9 along c). That is summed over the 3 transitions within about 0.03 eV of the lowest.", "The polarisations' onsets lie close together: their spread, from where one reaches 1 per μm to where all do, is 0.07 eV.", "Up to 11 eV, the mean ε₂, smoothed by 0.1 eV, has peaks of 1.9 at 4.4 eV, 3.1 at 5.1 eV, 2.9 at 6.8 eV and 3.0 at 8.3 eV.", "Spin–orbit coupling, which is left out, narrows the least direct gap by 0.20 eV, and may move the onsets by as much.", "The remaining notes are on the crystal's structure and ground state.", "The ground state's band edges weren't searched for again with spin–orbit coupling, so its gap with that may be too wide."]}, "run_times": {"this_property": ["HSE06 single point with band energies (72 atoms, 2 k-points, bands at 6 k-points): 1.8 min on 32 vCPUs (Intel Xeon).", "r²SCAN single point with independent-particle optics (72 atoms, 3×3×3 k-mesh, 615 bands, k·p interpolation between the k-points): 86 s on 16 vCPUs (AMD EPYC).", "r²SCAN single point with independent-particle optics (72 atoms, 3×3×3 k-mesh, 1 k-point for the optics, 134 empty bands): 1.7 min on 16 vCPUs (Intel Xeon).", "Together these used 1.8 vCPU-hours."]}}